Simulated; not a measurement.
{"kind": "the pinning of a ferroelectric domain wall by a point defect", "material": "BaTiO₃", "phase": "the tetragonal perovskite (P4mm), whose non-polar parent is cubic", "condition": "a bulk crystal with a and b held at SrTiO₃'s measured lattice constant (doi:10.1007/s002690000103) and c relaxed, as in an epitaxial film", "wall": "180° wall on (100)", "defect": "Ca in place of Ba, neutral", "site": "at (0, 0, 0) of the non-polar parent's cell", "method": "Plane-wave PAW DFT at 0 K, with no applied field and no zero-point energy, in our DFT code, whose builds are named with the runs below. The main method is r²SCAN+rVV10, on whose forces the structures were relaxed. The periodic cell has 180 sites and two walls, and is 35 Å long. Its vectors are held at the clean cell's, midway through a step. The defect repeats every 7.8 Å along the wall, one to 65 Å², and every energy is for that area. One wall was put at 4 places, 3.9 Å apart. At each, the defect began on its own site, wherever the switching had carried that, and its diffusion wasn't searched. Deep in a domain the defect lies 11.7 Å or more from either wall. Each time DFT relaxed it, the learned potential PET-MAD then relaxed 11 shaken copies, and DFT tried the lowest other forms that it found, and those from the wall's other places, if any. A wall's stated distance leaves out any slide or lean of under a fifth of a step. At its lowest place, the host's moves and any empty site count from a clean cell whose wall lies only about there, which can shift them by 0.1 Å or more. A climbing elastic band joins each place to the next. It began on the clean wall's path, and on another too where PET-MAD found a lower one from other orders of the moving rows. The wall was held flat, so that all the rows of atoms in one plane reverse together, and PET-MAD proposed the band's steps. A wall that moves row by row meets lower barriers. The values in r²SCAN, PBEsol, LDA and HSE06 are single points on the main method's structures, which tend to agree better than separate relaxations would. In one test such points' barriers in the LDA and HSE06 changed by 15 mJ/m² with the cell's length, or about a fifth of a typical 180° wall's. Our DFT code's energies are on a shifted 3×3×1 k-mesh, where the relaxations and the images of the bands had 2×2×1, at a cutoff of 540 eV (510 in HSE06). Its search for lower electronic states was on for each of those points, which were closed shells, without spin.", "numerical_checks": "For 55 cases in AlN, GaN and ZnO, a cell of 1.5 or 2 times the area, with longer columns, changed 54 bindings by 0.012 eV on average (7% of their mean size, and 0.15 eV at most, though some under 0.04 eV rose by half or more), and one by 0.22 eV, or 46% (GaN's N vacancy with a charge of +3, which took another form in the wider cell). But the barrier through the defect, less the clean wall's, fell in 46 of the 47 that have one, on average by about 100% of its mean size, and in nine enough to change its sign. For three defects in PbTiO₃, at 2.25 times the area, those two changes were 27% and 87%. For six at HfO₂'s Pbca wall, at twice the area, they were 7% and 104%, and for a charged vacancy the second changed sign. At another of HfO₂'s (010) walls three bindings fell by 8 to 38%, most for a charged vacancy that had held the wall partway through a step. So barriers, and such bindings, hold only for the cell that is named. Other walls of fluorites, and the niobates, hadn't been compared so. In 16 cases VASP's bindings on the same structures differed by 4% on average. Three times as many shaken copies changed none of 15 defects in AlN, HfO₂ and PbTiO₃ by over 1 meV, but shakes can miss a lower form altogether. Only fluorites can have had such starts, and the method says if they did. ", "series": ["The 180° wall on (100), in BaTiO₃, a bulk crystal with a and b held at SrTiO₃'s measured lattice constant (doi:10.1007/s002690000103) and c relaxed, as in an epitaxial film, with a defect at (0, 0, 0) of the non-polar parent's cell, in a supercell of 180 sites, changing the defect"], "lab_check": "No measured barrier or binding energy was found, nor any directly measured wall energy, so those are unchecked. The check on walls' widths was missed. In the main method PbTiO₃'s 90° wall has a width 2ξ of 3.5 Å, against 10 to 15 Å imaged at room temperature (65 to 77% less), and its energy of 70 mJ/m² is 40% above an estimate from those images (both as quoted in arXiv:cond-mat/0109257). Its 180° wall on SrTiO₃'s lattice goes from −90% to +90% in 1.4 cells, against 2 to 3 (arXiv:2209.01912). BaTiO₃'s 90° wall couldn't be compared, since its unstrained tetragonal phase is unstable at 0 K. PbTiO₃'s c/a is 1.086 in the main method and 1.167 in plain r²SCAN, against 1.064 at room temperature (2 and 10% more; doi:10.1107/S2052520616005114). Fe paired with an oxygen vacancy pins walls more than Nb does, as the hardening of PZT suggests (PMC5458888).", "frame": "The wall lies in the xy plane, with the domain A above it and B below, and a step moves it upwards, so that B grows. From the non-polar parent, A's cations are shifted against its anions towards +x, and B's towards −x, and at a 90° wall both towards +z as well. A row is a line of atoms along x.", "meanings": "The binding energy is how far the lowest of the wall's places lies below the defect deep in the domain that it prefers. It's about zero or negative for a defect that repels the wall. The highest climb is the largest rise from any place to a later one as the wall passes, where steps beyond those calculated are taken to have the clean barrier.", "binding_energy_eV": {"r²SCAN+rVV10": 0.0, "r²SCAN": 0.0, "PBEsol": 0.001, "LDA": 0.0, "HSE06": 0.0}, "energy_deep_in_B_less_that_deep_in_A_eV": {"r²SCAN+rVV10": 0.0, "r²SCAN": 0.0, "PBEsol": 0.0, "LDA": 0.0, "HSE06": 0.0}, "clean_wall's_barrier_eV": {"r²SCAN+rVV10": 0.321, "r²SCAN": 0.337, "PBEsol": 0.335, "LDA": 0.378, "HSE06": 0.435}, "barrier_of_the_step_through_the_defect_upwards_and_downwards_eV": {"r²SCAN+rVV10": [0.26, 0.427], "r²SCAN": [0.274, 0.445], "PBEsol": [0.267, 0.453], "LDA": [0.298, 0.516], "HSE06": [0.36, 0.546]}, "highest_climb_to_pass_the_defect_upwards_and_downwards_eV": {"r²SCAN+rVV10": [0.427, 0.427], "r²SCAN": [0.446, 0.446], "PBEsol": [0.454, 0.455], "LDA": [0.517, 0.518], "HSE06": [0.547, 0.547]}, "agreement": "Every method puts the defect's binding energy to the wall within 0.02 of zero. The methods agree on the sign of the barrier of the step through the defect, as the mean of its two directions, less the clean wall's, and span 38% of the largest value. The methods agree on the sign of the highest climb to pass the defect, in the harder direction, less the clean wall's barrier, and span 24% of the largest value.", "as_the_wall_passes": {"states": ["defect deep in A", "wall 3.9 Å below the defect", "top of band 1", "wall 0.0 Å above the defect", "top of band 2", "wall 3.9 Å above the defect", "top of band 3", "wall 7.8 Å above the defect", "defect deep in B"], "energies_eV": {"r²SCAN+rVV10": [0.0, 0.001, 0.42, 0.167, 0.427, 0.001, 0.322, 0.0, 0.0], "r²SCAN": [0.0, 0.0, 0.439, 0.172, 0.446, 0.001, 0.338, 0.0, 0.0], "PBEsol": [0.0, 0.001, 0.446, 0.187, 0.454, 0.001, 0.336, -0.001, 0.0], "LDA": [0.0, 0.001, 0.506, 0.219, 0.517, 0.001, 0.379, 0.0, 0.0], "HSE06": [0.0, 0.0, 0.54, 0.186, 0.547, 0.0, 0.436, 0.0, 0.0]}}, "in_r²SCAN+rVV10": {"clean_wall_energy_mJ_per_m2": 18, "single_domain": {"lattice_Å": {"a": 3.905, "c": 4.159}, "tensile_stress_GPa": {"a": -4.9, "c": 0.0}, "change_of_polarisation_as_the_wall_passes_by_Berry_phases_µC_per_cm2": 86.8}, "deep_in_A": {"Ca in place of Ba": {"distances_to_the_nearest_counter_ions_Å": [2.47, 2.47, 2.48, 2.48, 2.69, 2.69], "Bader_charge": 1.63}, "furthest_move_of_a_host_atom": "O, by 0.12 Å"}, "deep_in_B": {"Ca in place of Ba": {"distances_to_the_nearest_counter_ions_Å": [2.47, 2.47, 2.48, 2.48, 2.68, 2.69], "Bader_charge": 1.63}, "furthest_move_of_a_host_atom": "O, by 0.13 Å"}, "at_the_lowest_of_the_wall's_places": {"Ca in place of Ba": {"distances_to_the_nearest_counter_ions_Å": [2.47, 2.47, 2.48, 2.48, 2.69, 2.69], "Bader_charge": 1.63}, "furthest_move_of_a_host_atom": "O, by 0.12 Å"}}, "from_the_last_filled_level_to_the_first_empty_one_on_the_k-mesh_deep_in_A_deep_in_B_and_at_the_lowest_place_eV": {"r²SCAN+rVV10": [2.51, 2.5, 2.51], "HSE06": [3.62, 3.61, 3.62], "with_the_walls_and_no_defect": {"r²SCAN+rVV10": 2.52, "HSE06": 3.63}}, "structure_in_r²SCAN+rVV10": {"about": "The atoms within 3.9 Å of the defect at the lowest of the wall's places, in Å from it.", "atoms": ["Ca 0.000 0.000 0.000", "O -1.578 -1.900 0.000", "O -1.578 1.904 0.000", "O -1.592 0.002 1.902", "O -1.592 0.001 -1.902", "O 0.506 -1.866 1.865", "O 0.506 -1.867 -1.866", "O 0.506 1.869 -1.866", "O 0.507 1.869 1.866", "O 2.564 0.001 -1.946", "O 2.565 0.001 1.947", "O 2.576 -1.956 0.000", "O 2.576 1.957 0.000", "Ti -1.791 1.949 1.943", "Ti -1.790 1.950 -1.943", "Ti -1.791 -1.950 -1.944", "Ti -1.791 -1.951 1.943", "Ti 2.320 -1.920 1.909", "Ti 2.320 -1.922 -1.910", "Ti 2.320 1.923 -1.910", "Ti 2.320 1.925 1.910", "Ba -3.815 0.001 0.000"]}, "notes_on_the_results": {"doubts": ["Deep in A the defect shifted 1 of the rows beside it by over a third of a reversal.", "Deep in B the defect shifted 1 of the rows beside it by over a third of a reversal."]}, "run_times": ["r²SCAN+rVV10 relaxation of the unit cell in our DFT code, with starts or steps proposed by the learned potential PET-MAD, and its Berry phases, 2 runs (5 atoms): 30 to 33 s each on 8 vCPUs (AMD EPYC).", "r²SCAN+rVV10 relaxations and elastic bands of a clean wall in our DFT code, with starts or steps proposed by the learned potential PET-MAD (45 atoms): 736 s on 8 vCPUs (AMD EPYC).", "r²SCAN+rVV10 single points in our DFT code, with a search for lower electronic states (45 atoms): 212 s on 8 vCPUs (AMD EPYC).", "r²SCAN+rVV10 relaxations and elastic bands of the clean wall in the defect's cell, in our DFT code, with starts or steps proposed by the learned potential PET-MAD (180 atoms): 3,442 s on 16 vCPUs (AMD EPYC).", "r²SCAN+rVV10 relaxations of the defect with the wall at one place, in our DFT code, with starts or steps proposed by the learned potential PET-MAD, 6 runs (180 atoms): 192 to 269 s each on 16 vCPUs (AMD EPYC).", "r²SCAN+rVV10 relaxations in our DFT code, where the defect's forms at the wall's places differed, from each other's (180 atoms): 409 s on 16 vCPUs (AMD EPYC).", "r²SCAN+rVV10 elastic bands of one step of the wall, in our DFT code, with starts or steps proposed by the learned potential PET-MAD, 3 runs (180 atoms): 646 to 1,098 s each on 16 vCPUs (AMD EPYC).", "r²SCAN+rVV10 single points in our DFT code, with a search for lower electronic states, 2 runs (180 atoms): 2,652 to 3,752 s each on 16 vCPUs (AMD EPYC 9755, Intel Xeon).", "r²SCAN single points in our DFT code, with a search for lower electronic states, 2 runs (180 atoms): 2,576 to 3,581 s each on 16 vCPUs (Intel Xeon, Intel Xeon 6975P-C).", "PBEsol single points in our DFT code, with a search for lower electronic states, 2 runs (180 atoms): 1,081 to 1,127 s each on 16 vCPUs (Intel Xeon, Intel Xeon 6975P-C).", "LDA single points in our DFT code, with a search for lower electronic states, 2 runs (180 atoms): 327 to 1,093 s each on 16 vCPUs (AMD EPYC, Intel Xeon 6975P-C).", "HSE06 single points in our DFT code, with a search for lower electronic states, 2 runs (180 atoms): 205 to 359 s each on one H100."]}